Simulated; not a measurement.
{"film": "Ru", "face": "Ru(10-11)", "precursor": "Ru(CH2CHCHCH2)(PhEt)", "co_reactants": ["NH3"], "abbreviations": {"PhEt": "ethylbenzene, C8H10"}, "about": "A calculated cycle of thermal atomic layer deposition (ALD), in growth on one face of the film itself, so it says nothing of nucleation on another material. Its values are calculated, and use a measurement only where they say so. The precursor and the process may never have been tried, and volatility wasn't calculated. * marks an adsorbed species, (g) a gas and (s) a solid. Formulas show which atoms are joined, and no multiple bonds.", "caveat": "In rev-vdW-DF2's tests of this slab with Cl, CO and an adatom, a finer k-mesh than the energies' moved an energy of adsorption by up to 0.02 eV (1.0%), a wider cell (where the site was the same) by 0.008 eV (0.4%), and more held layers by 0.09 eV (4.8%), where the percentages are of those energies' mean size.", "series": ["Thermal ALD on Ru(10-11) with NH3, in which the metal's precursor changes", "Thermal ALD on Ru(10-11) from Ru(CH2CHCHCH2)(PhEt), in which the co-reactant changes", "Thermal ALD from Ru(CH2CHCHCH2)(PhEt) and NH3, in which the film or its face changes"], "conditions": "Ru(CH2CHCHCH2)(PhEt) at 10 Pa for 2 s, then NH3 at 100 Pa for 10 s, each followed by 5 s in vacuum.", "method": {"slab": "The slab was cut from the crystal at rev-vdW-DF2's lattice (a = 2.711, c = 4.276 Å), and is 6.5 Å thick, with its lowest 50% of atoms held. In rev-vdW-DF2 its surface energy is 10% above that of the lowest face that was tried, (0001).", "dft": "Plane-wave PAW DFT in our DFT code. Each adsorbed fragment and each step was calculated alone on a slab about 11 to 14 Å wide. Learned potentials proposed poses and paths, and rev-vdW-DF2 gave the structures and the adsorbates' harmonic vibrations. r²SCAN+rVV10, optB88-vdW and RPBE are single points on those. optB88-vdW is close kin to rev-vdW-DF2, so their agreement shows little. RPBE has no dispersion, and can leave a molecule unbound on those structures, which acts as a false barrier to its landing, so its kinetics means little for bulky precursors.", "network": "The steps were listed by rule: the loss of each ligand, the scissions of small fragments, chosen transfers of H and of ligands, and the ways to volatile products. A step outside that list may be faster. A metal complex or silane that any of our cycles doses is taken only in the pose in which it lands, even where a step makes it on the face. Some have a form that is lower by 0.2 to about 2 eV, so such a step can be far too slow. A larger ligand breaks down only by the one or two routes that a rough search with the learned potential PET-MAD found easiest, and takes H in one order. That choice matters: for one Ru precursor, adding other cycles' carbon fragments cut the growth 7 to 600 times, and the precursor's own deposition thousands of times.", "rates": "Harmonic transition-state theory, on the adsorbates' own modes less a saddle's lowest, with those under 50 cm⁻¹ raised to that, and ideal gases with their full entropy. There's no tunnelling, and equivalent paths count once. Diffusion and a molecule's landing in its adsorbed state are assumed to have no barrier. An atom joins or leaves a solid, with no barrier, as a bare adatom. On a flat face a lone one usually lies well above the solid, so the last ligand may leave more easily at a real step or island. A metal atom can also do so with one of the face's O, as at a kink, and in a further run with one halogen. Either can give etching, which may or may not be real. Where DFT's layers of a compound film's own elements, or of Al or Zn, gather into islands, atoms also pass straight between those and the solids, which can speed etching as well as growth, though a step's values are a lone adatom's. Other atoms first have to leave theirs.", "simulation": "Our own mean-field rate equations, with 15 sites a nm² and nothing fitted to measurements, ran from the clean face for up to 100 cycles. Residues can go on building up for thousands, so even a growth that isn't marked as still changing may later fall, or stop. By-products never return, one with a metal, Si or B but no C or H leaves no faster than its vapour pressure in that functional allows (where it isn't also a reactant, and the calculated solids and 100 Pa of O2 can make it up; RPBE's is often many powers of ten above the others', and can give false etching), and the face keeps its structure. In a cycle, residues stay on top and block the face, and a solid that their chemical potentials favour is only noted. The precursor was also run by itself, on the steps that all its cycles on this face share, and once more with its metal's carbides, nitrides, oxides and phosphides free to grow and one atomic layer of the film within reach. Any carbon of its own can also become graphite, with no barrier, in a third such run, and in no other. In those three its own O, and its N except on a nitride, are crowded as its other fragments are. No other solid has a surface of its own, so the model can miss the growth of an oxide that ends a real window. The cycles ended sooner only where they repeated exactly, or were very slow to integrate. Any others are marked as still changing if their deposit varied by over 5% plus 0.005 atoms a nm² in the last 30, unless they swing. A swing's mean can depend on the time steps. Bare foreign adatoms that are under 1e-20 a site name no solid, unless the face also holds islands of them, or bare carbon chains.", "crowding": "A fragment's binding weakens as in DFT's layers of it, or of one with the same two or more atoms other than H, and steeply beyond the densest, which a small cell can make too sharp for a large ligand. Any other, and NH3, is raised by the layer's spreading pressure times its van der Waals footprint, and if it's volatile by at most its binding. Any attraction in DFT's layers is left out, unless single atoms gather into islands. A gas with a calculated vapour pressure counts as volatile above 1e-4 Pa, a sharp switch that can itself start or stop the growth. Only this cycle's own layers lend their curves, so another cycle on this face may crowd the same fragment differently. A molecule that may lie on top of the layer takes almost no room, so one that evaporates slowly can pile up past a layer. A metal complex's saddle is raised as its reactants are, and any other by the mean of its two sides. There are no hydrogen bonds between unlike species, so NH3 and H2O are hindered too much. In 5678 of our rev-vdW-DF2 calculations of a fragment or a saddle in a layer of another, made after this rule was chosen, the mean rise was 0.52 eV, and 0.80 eV by this rule, whose mean error was 0.50 eV (77% of the rises' mean size). 40% of those layers were of O, CO, Cl or F, and 75% on pure metals. A full layer can jam, since a step's products need their whole size in it, which can give a false lack of growth. Growth can be very sensitive to those sizes: making one residue 7% smaller cut one cycle's a hundredfold, and giving fragments that differ only in H their own sizes, in place of one, moved some onsets by over 200 K, in several functionals alike. The model also assumes that H crowds only H, that bare metal atoms crowd only each other, that a co-reactant's own O, N, halogen, Si, B, Al or Zn species crowd only each other (but for O beside a halide or oxide precursor), and that all the rest crowd each other. In DFT's layers those groups do crowd each other. The assumption stands in for a real layer's defects and for reactions on top of it, so the groups' amounts can add up to more than a real face holds. One further run has a single group. Where a layer was calculated in two cells, and its lone fragment binds more strongly in the wider one than in the narrower, that gain is left out, as is any smaller repulsion."}, "checks_against_measurements": ["This model missed our pass mark against published processes (70% of each outcome right, and temperatures within 50 K, better than guessing their median and 75% in order). So did an earlier version, whose cases guided its changes. It ran at its own doses, on flat faces, and is fitted to no case, but wasn't built blind to any. Growth counted, self-limited or not, at any temperature that the paper tried, unless one foreign solid stayed favoured. The figures are rev-vdW-DF2's. Its new cases are too few for a pass. Of 6 processes that grew the metal, it grew it in 3, but all of those are just old cases with one more dose. In 6 that grew an oxide or a nitride, it grew no metal, but nothing else either. For 7 precursors, its temperatures of decomposition were a mean 219 K from the published ones (42% of the absolute temperature; +162 K with its sign), or 120 K (23%; +40 K) if their carbon can become graphite, against 85 K for guessing their median. Many of the published ones are only upper bounds, and one is disputed. On the old cases, which are no test of the changes, it grew the metal in 19 of the 24 that did (RPBE in 4, and rev-vdW-DF2 in 2 if every adsorbate crowds every other), and wrongly in 3 of the 11 that didn't. It was off by 78 K (16%; +58 K) in 18 lowest reported temperatures of growth, against 47 K for guessing, and by 267 K (50%; +255 K) in 8 of decomposition, or 126 K (24%; +37 K) with graphite, against 86 K. Temperatures outside 50 to 650 °C count as those ends, and without graphite 9 of the 15 precursors didn't decompose below 650 °C. Most of the processes that grew the metal burn the ligands of Ru, Rh or Ir, and none confirms the model's growth from a chloride, or of a silicide or an aluminide.", "The model also missed our pass mark on published processes for Co, Cu, Ni, Pt, W and four nitrides, with no silicide or aluminide among them. They were listed beforehand, but the model was then changed after runs on closely related cycles, and a few weren't calculated. In rev-vdW-DF2 it grew the metal in 13 of 15 that did (7 if every adsorbate crowds every other, and 4 in RPBE), though two of those were only a Cu precursor's own decomposition. The count stayed at 13 until more of nitrogen's steps were added, which made it 14, but that came after these results had been seen, so the gain is no test. It grew the metal in just 2 of 12 more that had been set aside as poorer tests. It grew a conducting nitride in 2 of 10 that did, and only from 450 °C. Of 28 that gave an oxide, another nitride or nothing, it wrongly grew the conductor in 11 (4 with that crowding), and nothing in 14. With O₂ or O₃ as the only co-reactant, all 12 processes of Co, Cu, Ni and W really gave oxides, but it gave the metal in 7. It was off by a mean 122 K (23% of the absolute temperature; +89 K with its sign) in 11 lowest reported temperatures of growth, most of all on the nitrides, against 79 K for guessing their median. In 11 temperatures of decomposition, many only bounds and none on Cu or Ni, it was off by 264 K (51%; +264 K), or 135 K (26%; +84 K) with graphite, against 66 K. Those figures count as 650 °C the 2 that didn't grow below that, and the 7 that didn't decompose (1 with graphite).", "Against the tabulated enthalpies of 26 whole reactions of 12 precursors (halides, carbonyls and RuO₄), for each molecule of precursor, the mean absolute error was 1.57 eV (47% of the mean size) in rev-vdW-DF2, 1.59 (47%) in r²SCAN+rVV10, 1.94 (57%) in optB88-vdW and 1.76 (52%) in RPBE. Every one was too far uphill in every method, so the methods' spread doesn't show this error. VASP repeated three of them in all but RPBE, and was a further 0.05 to 0.36 eV uphill (2% to 13% of the error). In rev-vdW-DF2, 93 differences between them of over 0.3 eV (5.1 on average) were 15% off, and 95% had the right sign. So rev-vdW-DF2 missed our pass mark (0.5 eV and 15%). For 3 that burn two precursors' ligands, the mean absolute error was 5.53 eV (8.9% of the mean size) in rev-vdW-DF2, 4.46 (7.1%) in r²SCAN+rVV10, 5.67 (9.1%) in optB88-vdW and 4.88 (7.8%) in RPBE. So rev-vdW-DF2 missed our pass mark (the same).", "Against 15 barriers of small molecules on Ru, Rh, Ir and NiAl, derived from measurements (three are those of functionals that match molecular beams, one of them RPBE), the mean absolute error was 0.41 eV (46% of the mean size) in rev-vdW-DF2, 0.50 (55%) in r²SCAN+rVV10, 0.35 (39%) in optB88-vdW and 0.16 (18%) in RPBE. On average rev-vdW-DF2 put the 7 from the gas 0.56 eV (77%) too low, the 5 splittings on the surface 0.29 eV (31%) too low and the 3 recombinations 0.28 eV (22%) too high. In rev-vdW-DF2, 29 differences between them of over 0.2 eV (0.87 on average) were 58% off, and 86% had the right sign. So rev-vdW-DF2 missed our pass mark (0.2 eV and 25%, with differences under 50% off and 85% right in sign). RPBE met it. Trends between faces are barely tested. No measured case had a halogen, a precursor or a large ligand, or was on Mo or a silicide.", "Against 9 binding energies of H, O and small molecules on Ru, Rh and Ir, derived from measurements, the mean absolute error was 0.33 eV (29% of the mean size) in rev-vdW-DF2, 0.49 (43%) in r²SCAN+rVV10, 0.33 (29%) in optB88-vdW and 0.29 (25%) in RPBE. In rev-vdW-DF2, all of them were too strong. RPBE's error is mostly that of NH₃ and two alkanes, which it binds too weakly or not at all. In rev-vdW-DF2, 7 differences between them of over 0.2 eV (0.61 on average) were 25% off, and 100% had the right sign. So rev-vdW-DF2 missed our pass mark (0.2 eV and 25%, with differences under 50% off and 85% right in sign). Trends between faces are barely tested. No measured case had a halogen, a precursor or a large ligand, or was on Mo or a compound."], "this_network": {"fragments": 78, "steps": {"with a saddle": 101, "with no saddle on their lowest proposed path": 1, "with an estimated top": 1}, "layers": 13}, "how_steps_are_given": "Each functional's list is the reaction energy and the barrier (electronic, in eV), and log10 of the rate constant per second at 200, 300 and 400 °C. All are for the bare face, and count from reactants that lie apart, so crowding changes them. A rate is the constant times each reactant's coverage, and a landing's is for one site at its dose's pressure. The bonds and the prefactor are rev-vdW-DF2's, and the prefactor goes with the electronic barrier at 300 °C. The lists of fastest steps rank only scissions, chosen transfers and desorption, and not additions or most other reverse steps, which may be faster.", "cycle": {"simulation": "rev-vdW-DF2's at 400 °C", "outcome": "self-limited growth, with solid C favoured", "doubt": "For its gases to leave at 400 °C, the model's crowding has to weaken their binding: cyclo[C(CHCH2)CHCHCHCHCH]'s by at least 1.3 eV. On a real face they may stay, or react in another way.", "route": "One closed route along that cycle's net flows, for one unit of Ru. Others run beside it, so its net reaction needn't be the balance.", "net": {"reaction": "Ru(CH2CHCHCH2)(PhEt)(g) + 12 NH3(g) → Ru(s) + 12 HCN(g) + 20 H2(g)", "electronic energy, and free energy at 200, 300 and 400 °C with each gas at 1 bar, in eV": {"rev-vdW-DF2": [25.45, 8.66, 6.12, 3.52], "r²SCAN+rVV10": [28.42, 11.63, 9.09, 6.5], "optB88-vdW": [24.14, 7.34, 4.8, 2.21], "RPBE": [23.79, 7.0, 4.46, 1.86]}, "agreement": "The functionals agree on the sign at 300 °C, where they differ by up to 4.63 eV, or 76% of its mean size.", "by_other_methods": {"about": "Enthalpy at 298 K, partly from measurement. The gases and the solid's free atoms are in each method, in Gaussians, with rev-vdW-DF2's vibrations. The atoms condense by their elements' measured enthalpies of sublimation (CRC Handbook, 2000), and a compound forms from its elements in rev-vdW-DF2. It has no spin–orbit coupling, whose lowering of a heavy atom would put deposition further downhill. No rate or simulation uses it. Against the tabulated enthalpies of 12 reductions of gaseous halides and oxides by H₂, the mean absolute error was 0.46 eV (20% of the mean size) in ωB97M-V, 0.55 (23%) in ωB97M(2) and 0.35 (15%) in CCSD(T). So ωB97M-V missed our pass mark (0.5 eV and 15%). On the 26 reactions by which the slabs' methods were checked, the mean absolute error was 0.72 eV (21% of the mean size) in ωB97M-V, 0.85 (25%) in ωB97M(2) and 0.32 (9.4%) in CCSD(T). On the 3 that burn ligands, the mean absolute error was 1.68 eV (2.7% of the mean size) in ωB97M-V, 1.68 (2.7%) in ωB97M(2) and 0.32 (2.1%) in CCSD(T) (on the 1 that gave a value). No scored case had Rh or Ir.", "enthalpy_at_25_°C_eV": {"CCSD(T)": 20.02, "ωB97M-V": 21.22, "ωB97M(2)": 21.05}}}, "doses": [{"dose": "Ru(CH2CHCHCH2)(PhEt)", "sum": "Ru(CH2CHCHCH2)(PhEt)(g) + 2 CCHC(C)CHC* → Ru(s) + 3 CCHC(C)CHCCHC* + 11/2 H2(g)", "steps": [{"step": "Ru(CH2CHCHCH2)(PhEt)(g) → Ru(CH2CHCHCH2)(PhEt)*", "rev-vdW-DF2": [-5.04, 0.0, 3.7, 3.7, 3.6], "r²SCAN+rVV10": [-5.69, 0.0, 3.7, 3.7, 3.6], "optB88-vdW": [-4.84, 0.0, 3.7, 3.7, 3.6], "RPBE": [-1.96, 0.0, 3.7, 3.7, 3.6]}, {"step": "Ru(CH2CHCHCH2)(PhEt)* → Ru(cyclo[C(CHCH3)CHCHCHCHCH])(CH2CHCHCH2)* + H*", "rev-vdW-DF2": [-0.62, 0.59, 7.8, 8.6, 9.2], "r²SCAN+rVV10": [-0.71, 0.61, 7.6, 8.5, 9.1], "optB88-vdW": [-0.6, 0.69, 6.8, 7.8, 8.5], "RPBE": [-0.4, 0.88, 4.8, 6.1, 7.1], "bonds_at_the_saddle": "C–H 1.53 Å", "log10_prefactor": 13.8}, {"step": "Ru(cyclo[C(CHCH3)CHCHCHCHCH])(CH2CHCHCH2)* → Ru(CH2CHCHCH2)* + cyclo[C(CHCH3)CHCHCHCHCH]*", "note": "Its lowest proposed path only rose, with no saddle, so the barrier is a lower bound for that path.", "rev-vdW-DF2": [-0.36, 0.14, 11.5, 11.8, 11.9], "r²SCAN+rVV10": [-0.37, 0.11, 11.8, 12.0, 12.1], "optB88-vdW": [-0.39, 0.16, 11.3, 11.5, 11.7], "RPBE": [-0.47, 0.19, 11.0, 11.3, 11.5], "log10_prefactor": 13.0}, {"step": "cyclo[C(CHCH3)CHCHCHCHCH]* → cyclo[C(CHCH2)CHCHCHCHCH]* + H*", "rev-vdW-DF2": [-0.55, 0.36, 10.5, 10.9, 11.2], "r²SCAN+rVV10": [-0.67, 0.34, 10.7, 11.0, 11.3], "optB88-vdW": [-0.42, 0.51, 8.9, 9.6, 10.1], "RPBE": [-0.34, 0.54, 8.6, 9.4, 9.9], "bonds_at_the_saddle": "C–H 1.44 Å", "log10_prefactor": 14.1}, {"step": "cyclo[C(CHCH2)CHCHCHCHCH]* → cyclo[C(CHCH)CHCHCHCHCH]* + H*", "rev-vdW-DF2": [-0.22, 0.42, 9.8, 10.4, 10.8], "r²SCAN+rVV10": [-0.27, 0.43, 9.7, 10.3, 10.7], "optB88-vdW": [-0.16, 0.46, 9.3, 10.0, 10.5], "RPBE": [-0.16, 0.47, 9.3, 10.0, 10.4], "bonds_at_the_saddle": "C–H 1.63 Å", "log10_prefactor": 14.1}, {"step": "cyclo[C(CHCH)CHCHCHCHCH]* → cyclo[C(CHC)CHCHCHCHCH]* + H*", "rev-vdW-DF2": [-0.43, 0.38, 10.2, 10.7, 11.1], "r²SCAN+rVV10": [-0.52, 0.37, 10.3, 10.8, 11.2], "optB88-vdW": [-0.27, 0.48, 9.1, 9.8, 10.3], "RPBE": [-0.34, 0.47, 9.2, 9.9, 10.4], "bonds_at_the_saddle": "C–H 1.57 Å", "log10_prefactor": 14.0}, {"step": "cyclo[C(CHC)CHCHCHCHCH]* → cyclo[C(CHC)CHCCHCHCH]* + H*", "rev-vdW-DF2": [0.23, 0.83, 6.1, 7.4, 8.2], "r²SCAN+rVV10": [0.18, 0.85, 5.9, 7.2, 8.1], "optB88-vdW": [0.36, 0.96, 4.8, 6.3, 7.3], "RPBE": [0.39, 1.01, 4.3, 5.8, 6.9], "bonds_at_the_saddle": "C–H 1.64 Å", "log10_prefactor": 14.7}, {"step": "cyclo[C(CHC)CHCCHCHCH]* → cyclo[C(CHC)CCCHCHCH]* + H*", "rev-vdW-DF2": [-0.19, 0.62, 7.6, 8.6, 9.3], "r²SCAN+rVV10": [-0.26, 0.63, 7.5, 8.5, 9.3], "optB88-vdW": [-0.15, 0.65, 7.3, 8.4, 9.1], "RPBE": [-0.17, 0.65, 7.3, 8.4, 9.1], "bonds_at_the_saddle": "C–H 1.53 Å", "log10_prefactor": 14.1}, {"step": "cyclo[C(CHC)CCCHCHCH]* → CCHCHCHC(C)CHC*", "rev-vdW-DF2": [-0.38, 1.23, 0.9, 3.1, 4.7], "r²SCAN+rVV10": [-0.47, 1.34, -0.3, 2.2, 3.9], "optB88-vdW": [-0.25, 1.09, 2.3, 4.3, 5.7], "RPBE": [-0.36, 0.73, 6.2, 7.5, 8.5], "bonds_at_the_saddle": "C–C 2.37 Å", "log10_prefactor": 13.9}, {"step": "CCHCHCHC(C)CHC* → CCHC(C)CHCCHC* + H*", "rev-vdW-DF2": [-0.43, 0.83, 5.9, 7.2, 8.1], "r²SCAN+rVV10": [-0.49, 0.88, 5.4, 6.8, 7.8], "optB88-vdW": [-0.35, 0.95, 4.6, 6.1, 7.2], "RPBE": [-0.38, 0.92, 4.9, 6.4, 7.5], "bonds_at_the_saddle": "C–H 1.53 Å", "log10_prefactor": 14.5}, {"step": "Ru(CH2CHCHCH2)* → Ru(CH2CHCHCH)* + H*", "rev-vdW-DF2": [-0.37, 0.3, 11.0, 11.3, 11.5], "r²SCAN+rVV10": [-0.49, 0.25, 11.5, 11.7, 11.9], "optB88-vdW": [-0.19, 0.47, 9.2, 9.8, 10.2], "RPBE": [-0.26, 0.42, 9.8, 10.3, 10.6], "bonds_at_the_saddle": "C–H 1.52 Å", "log10_prefactor": 14.0}, {"step": "Ru(CH2CHCHCH)* → Ru* + CH2CHCHCH*", "rev-vdW-DF2": [-0.13, 0.71, 5.4, 6.7, 7.6], "r²SCAN+rVV10": [-0.1, 0.78, 4.7, 6.1, 7.1], "optB88-vdW": [-0.13, 0.72, 5.3, 6.6, 7.5], "RPBE": [0.06, 0.94, 3.0, 4.7, 5.9], "bonds_at_the_saddle": "Ru–C 2.93 Å", "log10_prefactor": 12.9}, {"step": "CH2CHCHCH* → CH2CHCHC* + H*", "rev-vdW-DF2": [-0.67, 0.22, 11.6, 11.8, 12.0], "r²SCAN+rVV10": [-0.75, 0.22, 11.6, 11.9, 12.0], "optB88-vdW": [-0.57, 0.26, 11.2, 11.5, 11.7], "RPBE": [-0.61, 0.24, 11.4, 11.7, 11.9], "bonds_at_the_saddle": "C–H 1.59 Å", "log10_prefactor": 13.8}, {"step": "CH2CHCHC* → CHCHCHC* + H*", "rev-vdW-DF2": [-0.44, 0.37, 10.1, 10.7, 11.1], "r²SCAN+rVV10": [-0.5, 0.4, 9.8, 10.4, 10.9], "optB88-vdW": [-0.34, 0.41, 9.7, 10.3, 10.8], "RPBE": [-0.35, 0.39, 9.9, 10.5, 10.9], "bonds_at_the_saddle": "C–H 1.65 Å", "log10_prefactor": 13.9}, {"step": "CHCHCHC* → CCHCHC* + H*", "rev-vdW-DF2": [-0.44, 0.45, 9.6, 10.3, 10.8], "r²SCAN+rVV10": [-0.53, 0.48, 9.3, 10.1, 10.6], "optB88-vdW": [-0.38, 0.47, 9.4, 10.1, 10.6], "RPBE": [-0.38, 0.45, 9.7, 10.3, 10.8], "bonds_at_the_saddle": "C–H 1.65 Å", "log10_prefactor": 14.3}, {"step": "CCHCHC* → 2 CHC*", "rev-vdW-DF2": [0.2, 1.47, -1.1, 1.5, 3.4], "r²SCAN+rVV10": [0.11, 1.52, -1.6, 1.1, 3.0], "optB88-vdW": [0.28, 1.5, -1.4, 1.2, 3.1], "RPBE": [0.21, 1.53, -1.7, 1.0, 2.9], "bonds_at_the_saddle": "C–C 2.02 Å", "log10_prefactor": 14.5}, {"step": "CCHC(C)CHC* + CHC* → CCHC(C)CHCCHC*", "times": "2", "rev-vdW-DF2": [0.15, 1.09, 1.1, 3.2, 4.6], "r²SCAN+rVV10": [0.25, 1.18, 0.1, 2.3, 3.9], "optB88-vdW": [0.07, 1.08, 1.2, 3.3, 4.7], "RPBE": [0.14, 1.17, 0.3, 2.5, 4.0], "bonds_at_the_saddle": "C–C 1.93 Å", "log10_prefactor": 12.7}, {"step": "2 H* → H2*, with no saddle by assumption", "times": "11/2", "note": "Many starts of H2* fell apart as they relaxed on the learned potential PET-MAD, so the simulation lets it split and rejoin with no saddle, beside any path that has one. DFT didn't test that.", "reaction_energy_eV": {"rev-vdW-DF2": 0.81, "r²SCAN+rVV10": 0.92, "optB88-vdW": 0.74, "RPBE": 0.74}}, {"step": "H2* → H2(g)", "times": "11/2", "rev-vdW-DF2": [0.53, 0.53, 9.0, 9.9, 10.5], "r²SCAN+rVV10": [0.68, 0.68, 7.4, 8.6, 9.4], "optB88-vdW": [0.47, 0.47, 9.6, 10.4, 10.9], "RPBE": [0.32, 0.32, 11.3, 11.8, 12.1], "log10_prefactor": 14.6}, {"step": "Ru* → Ru(s)", "reaction_energy_eV": {"rev-vdW-DF2": -0.82, "r²SCAN+rVV10": -0.86, "optB88-vdW": -0.75, "RPBE": -0.7}}]}, {"dose": "NH3", "sum": "3 CCHC(C)CHCCHC* + 12 NH3(g) → 2 CCHC(C)CHC* + 12 HCN(g) + 29/2 H2(g)", "steps": [{"step": "CCHC(C)CHCCHC* → CCHC(C)CHC* + CHC*", "times": "3", "rev-vdW-DF2": [-0.15, 0.94, 4.0, 5.7, 6.9], "r²SCAN+rVV10": [-0.25, 0.93, 4.1, 5.7, 6.9], "optB88-vdW": [-0.07, 1.0, 3.3, 5.1, 6.4], "RPBE": [-0.14, 1.03, 3.0, 4.9, 6.2], "bonds_at_the_saddle": "C–C 1.93 Å", "log10_prefactor": 13.9}, {"step": "CCHC(C)CHC* → CCHCCHC* + C*", "rev-vdW-DF2": [-0.12, 1.67, -3.4, -0.4, 1.7], "r²SCAN+rVV10": [-0.23, 1.77, -4.5, -1.3, 1.0], "optB88-vdW": [-0.04, 1.67, -3.4, -0.4, 1.7], "RPBE": [-0.1, 1.66, -3.3, -0.3, 1.8], "bonds_at_the_saddle": "C–C 2.19 Å", "log10_prefactor": 14.3}, {"step": "CCHCCHC* → CHCCHC* + C*", "rev-vdW-DF2": [-0.76, 0.48, 8.2, 9.0, 9.7], "r²SCAN+rVV10": [-0.91, 0.42, 8.9, 9.6, 10.1], "optB88-vdW": [-0.72, 0.55, 7.4, 8.4, 9.1], "RPBE": [-0.72, 0.55, 7.4, 8.4, 9.2], "bonds_at_the_saddle": "C–C 1.89 Å", "log10_prefactor": 13.3}, {"step": "CHCCHC* → 2 CHC*", "rev-vdW-DF2": [-0.27, 0.92, 4.5, 6.1, 7.3], "r²SCAN+rVV10": [-0.38, 0.92, 4.5, 6.1, 7.3], "optB88-vdW": [-0.16, 0.94, 4.3, 6.0, 7.1], "RPBE": [-0.22, 1.0, 3.7, 5.4, 6.7], "bonds_at_the_saddle": "C–C 2.36 Å", "log10_prefactor": 14.2}, {"step": "NH3(g) → NH3*", "times": "12", "rev-vdW-DF2": [-1.22, 0.0, 5.3, 5.2, 5.2], "r²SCAN+rVV10": [-1.32, 0.0, 5.3, 5.2, 5.2], "optB88-vdW": [-1.22, 0.0, 5.3, 5.2, 5.2], "RPBE": [-0.73, 0.0, 5.3, 5.2, 5.2]}, {"step": "CHC* → CH* + C*", "times": "5", "rev-vdW-DF2": [-1.05, 0.52, 7.7, 8.6, 9.2], "r²SCAN+rVV10": [-1.2, 0.52, 7.7, 8.6, 9.2], "optB88-vdW": [-0.97, 0.58, 7.0, 8.1, 8.8], "RPBE": [-0.96, 0.55, 7.3, 8.3, 9.0], "bonds_at_the_saddle": "C–C 1.92 Å", "log10_prefactor": 13.2}, {"step": "NH3* → NH2* + H*", "times": "12", "rev-vdW-DF2": [-0.46, 0.87, 4.3, 5.6, 6.5], "r²SCAN+rVV10": [-0.56, 0.86, 4.4, 5.7, 6.6], "optB88-vdW": [-0.41, 0.93, 3.6, 5.0, 6.1], "RPBE": [-0.27, 1.05, 2.3, 4.0, 5.2], "bonds_at_the_saddle": "N–H 1.40 Å", "log10_prefactor": 13.3}, {"step": "NH2* → NH* + H*", "times": "12", "rev-vdW-DF2": [-0.64, 0.71, 7.3, 8.4, 9.1], "r²SCAN+rVV10": [-0.74, 0.71, 7.3, 8.3, 9.1], "optB88-vdW": [-0.54, 0.81, 6.3, 7.5, 8.4], "RPBE": [-0.46, 0.83, 6.0, 7.3, 8.2], "bonds_at_the_saddle": "N–H 1.40 Å", "log10_prefactor": 14.6}, {"step": "CH* → C* + H*", "times": "5", "rev-vdW-DF2": [-0.12, 0.9, 5.1, 6.6, 7.6], "r²SCAN+rVV10": [-0.23, 0.88, 5.3, 6.8, 7.8], "optB88-vdW": [-0.03, 1.01, 4.0, 5.7, 6.8], "RPBE": [-0.03, 0.97, 4.4, 6.0, 7.1], "bonds_at_the_saddle": "C–H 1.47 Å", "log10_prefactor": 14.5}, {"step": "NH* → H* + N*", "times": "12", "rev-vdW-DF2": [-0.03, 1.23, 1.7, 3.8, 5.2], "r²SCAN+rVV10": [-0.09, 1.28, 1.2, 3.3, 4.8], "optB88-vdW": [0.03, 1.25, 1.4, 3.5, 5.0], "RPBE": [-0.01, 1.16, 2.4, 4.4, 5.7], "bonds_at_the_saddle": "N–H 1.52 Å", "log10_prefactor": 14.5}, {"step": "C* + N* → CN*", "times": "12", "rev-vdW-DF2": [0.94, 2.12, -9.3, -5.4, -2.7], "r²SCAN+rVV10": [1.04, 2.25, -10.7, -6.6, -3.6], "optB88-vdW": [0.81, 2.11, -9.2, -5.3, -2.6], "RPBE": [0.79, 2.06, -8.7, -4.9, -2.2], "bonds_at_the_saddle": "C–N 1.76 Å", "log10_prefactor": 13.2}, {"step": "CN* + H* → HCN*", "times": "12", "rev-vdW-DF2": [0.34, 0.84, 4.1, 5.6, 6.8], "r²SCAN+rVV10": [0.49, 0.92, 3.2, 5.0, 6.2], "optB88-vdW": [0.28, 0.84, 4.1, 5.7, 6.8], "RPBE": [0.34, 0.85, 4.0, 5.6, 6.7], "bonds_at_the_saddle": "C–H 1.44 Å", "log10_prefactor": 13.0}, {"step": "HCN* → HCN(g)", "times": "12", "rev-vdW-DF2": [2.44, 2.44, -8.7, -4.2, -1.1], "r²SCAN+rVV10": [2.66, 2.66, -11.1, -6.2, -2.8], "optB88-vdW": [2.3, 2.3, -7.2, -3.0, 0.0], "RPBE": [1.6, 1.6, 0.3, 3.2, 5.2], "log10_prefactor": 17.2}, {"step": "2 H* → H2*, with no saddle by assumption", "times": "29/2", "values": "as above"}, {"step": "H2* → H2(g)", "times": "29/2", "values": "as above"}]}]}, "competing_reactions": {"fastest_steps_of_each_reactant_and_ligand": {"Ru(CH2CHCHCH2)(PhEt)*": [{"step": "Ru(CH2CHCHCH2)(PhEt)* → Ru(PhEt)* + CH2CHCHCH2*", "rev-vdW-DF2": [-0.1, 0.12, 11.3, 11.6, 11.8], "r²SCAN+rVV10": [-0.11, 0.11, 11.4, 11.7, 11.9], "optB88-vdW": [-0.18, 0.1, 11.5, 11.7, 11.9], "RPBE": [-0.62, 0.12, 11.3, 11.6, 11.8], "bonds_at_the_saddle": "Ru–C 2.69 Å", "log10_prefactor": 12.7}, {"step": "Ru(CH2CHCHCH2)(PhEt)* → Ru(CH2CHCHCH2)* + PhEt*", "rev-vdW-DF2": [-0.35, 0.12, 11.3, 11.5, 11.6], "r²SCAN+rVV10": [-0.39, 0.07, 11.9, 12.0, 12.0], "optB88-vdW": [-0.35, 0.18, 10.7, 11.0, 11.2], "RPBE": [-0.36, 0.3, 9.4, 9.9, 10.3], "bonds_at_the_saddle": "Ru–C 2.57 Å", "log10_prefactor": 12.6}, {"step": "Ru(CH2CHCHCH2)(PhEt)* → Ru(CH2CHCHCH)(PhEt)* + H*", "rev-vdW-DF2": [-0.06, 0.34, 10.6, 11.0, 11.3], "r²SCAN+rVV10": [-0.11, 0.34, 10.5, 11.0, 11.3], "optB88-vdW": [-0.01, 0.4, 9.9, 10.5, 10.9], "RPBE": [-0.01, 0.39, 10.0, 10.5, 10.9], "bonds_at_the_saddle": "C–H 1.64 Å", "log10_prefactor": 14.0}, {"step": "Ru(CH2CHCHCH2)(PhEt)* → Ru(CH2CHCHCH2)(PhEt)(g)", "rev-vdW-DF2": [5.04, 5.04, -36.2, -26.6, -19.9], "r²SCAN+rVV10": [5.69, 5.69, -43.1, -32.3, -24.8], "optB88-vdW": [4.84, 4.84, -34.0, -24.9, -18.5], "RPBE": [1.96, 1.96, -3.3, 0.5, 3.1], "log10_prefactor": 17.7}], "NH3*": [{"step": "NH3* → NH2* + H*", "values": "as above"}, {"step": "NH3* → NH3(g)", "rev-vdW-DF2": [1.22, 1.22, 3.1, 5.1, 6.5], "r²SCAN+rVV10": [1.32, 1.32, 2.0, 4.2, 5.7], "optB88-vdW": [1.22, 1.22, 3.1, 5.1, 6.5], "RPBE": [0.73, 0.73, 8.3, 9.4, 10.2], "log10_prefactor": 15.8}, {"step": "NH3* + N* → NH2* + NH*", "rev-vdW-DF2": [-0.43, 1.14, 1.4, 3.2, 4.5], "r²SCAN+rVV10": [-0.47, 1.2, 0.7, 2.6, 4.0], "optB88-vdW": [-0.44, 1.14, 1.3, 3.1, 4.4], "RPBE": [-0.26, 1.24, 0.3, 2.3, 3.7], "bonds_at_the_saddle": "N–H 1.24 Å, N–H 1.47 Å", "log10_prefactor": 13.2}], "CH2CHCHCH2*": [{"step": "CH2CHCHCH2* → CH2CHCHCH* + H*", "rev-vdW-DF2": [-0.34, 0.3, 10.9, 11.4, 11.6], "r²SCAN+rVV10": [-0.4, 0.31, 10.9, 11.3, 11.6], "optB88-vdW": [-0.28, 0.35, 10.5, 11.0, 11.3], "RPBE": [-0.28, 0.35, 10.5, 11.0, 11.3], "bonds_at_the_saddle": "C–H 1.61 Å", "log10_prefactor": 14.0}, {"step": "CH2CHCHCH2* → CH2CHCHCH2(g)", "rev-vdW-DF2": [2.75, 2.75, -11.4, -6.2, -2.6], "r²SCAN+rVV10": [3.19, 3.19, -16.0, -10.0, -5.8], "optB88-vdW": [2.52, 2.52, -8.9, -4.1, -0.8], "RPBE": [1.27, 1.27, 4.4, 6.8, 8.5], "log10_prefactor": 18.0}], "PhEt*": [{"step": "PhEt* → cyclo[C(CHCH3)CHCHCHCHCH]* + H*", "rev-vdW-DF2": [-0.63, 0.11, 12.7, 12.8, 12.8], "r²SCAN+rVV10": [-0.69, 0.09, 12.9, 13.0, 13.0], "optB88-vdW": [-0.63, 0.17, 12.0, 12.2, 12.4], "RPBE": [-0.51, 0.22, 11.6, 11.8, 12.0], "bonds_at_the_saddle": "C–H 1.44 Å", "log10_prefactor": 13.7}, {"step": "PhEt* → PhEt(g)", "rev-vdW-DF2": [2.81, 2.81, -11.5, -6.2, -2.5], "r²SCAN+rVV10": [3.26, 3.26, -16.3, -10.2, -5.9], "optB88-vdW": [2.56, 2.56, -8.8, -4.0, -0.6], "RPBE": [0.59, 0.59, 12.1, 13.1, 13.1], "log10_prefactor": 18.5}]}, "the_precursor_alone": {"about": "One dose and purge of the precursor on the clean face at 400 °C, in rev-vdW-DF2's simulation.", "gases_given_off_less_taken_up_per_nm2": {"H2(g)": 10, "Ru(CH2CHCHCH2)(PhEt)(g)": -2.0, "cyclo[C(CHCH2)CHCHCHCHCH](g)": 0.57, "CH2CHCHCH2(g)": 0.039, "PhEt(g)": 0.0081}, "left_on_each_nm2": {"CCHC(C)CHC*": 2.6, "CCHC(C)CHCCHC*": 0.42, "C2*": 0.13}, "doubt": "For its gases to leave at 400 °C, the model's crowding has to weaken their binding: cyclo[C(CHCH2)CHCHCHCHCH]'s by at least 1.3 eV. On a real face they may stay, or react in another way.", "one_of_its_routes": "Ru(CH2CHCHCH2)(PhEt)(g) → Ru(s) + cyclo[C(CHCH2)CHCHCHCHCH](g) + 2/3 CCHC(C)CHC* + 10/3 H2(g)", "steps": [{"step": "Ru(CH2CHCHCH2)(PhEt)(g) → Ru(CH2CHCHCH2)(PhEt)*", "values": "as above"}, {"step": "Ru(CH2CHCHCH2)(PhEt)* → Ru(cyclo[C(CHCH3)CHCHCHCHCH])(CH2CHCHCH2)* + H*", "values": "as above"}, {"step": "Ru(cyclo[C(CHCH3)CHCHCHCHCH])(CH2CHCHCH2)* → Ru(CH2CHCHCH2)* + cyclo[C(CHCH3)CHCHCHCHCH]*", "values": "as above"}, {"step": "cyclo[C(CHCH3)CHCHCHCHCH]* → cyclo[C(CHCH2)CHCHCHCHCH]* + H*", "values": "as above"}, {"step": "cyclo[C(CHCH2)CHCHCHCHCH]* → cyclo[C(CHCH2)CHCHCHCHCH](g)", "rev-vdW-DF2": [4.04, 4.04, -23.5, -16.0, -10.7], "r²SCAN+rVV10": [4.58, 4.58, -29.2, -20.6, -14.7], "optB88-vdW": [3.76, 3.76, -20.5, -13.4, -8.5], "RPBE": [1.72, 1.72, 1.2, 4.5, 6.7], "log10_prefactor": 19.6}, {"step": "Ru(CH2CHCHCH2)* → Ru(CH2CHCHCH)* + H*", "values": "as above"}, {"step": "Ru(CH2CHCHCH)* → Ru* + CH2CHCHCH*", "values": "as above"}, {"step": "CH2CHCHCH* → CH2CHCHC* + H*", "values": "as above"}, {"step": "CH2CHCHC* → CHCHCHC* + H*", "values": "as above"}, {"step": "CHCHCHC* → CCHCHC* + H*", "values": "as above"}, {"step": "CCHCHC* → 2 CHC*", "values": "as above"}, {"step": "CHC* → CH* + C*", "times": "2/3", "values": "as above"}, {"step": "2 CHC* → CHCCHC*", "times": "2/3", "rev-vdW-DF2": [0.27, 1.19, 0.2, 2.4, 4.0], "r²SCAN+rVV10": [0.38, 1.3, -1.1, 1.4, 3.1], "optB88-vdW": [0.16, 1.1, 1.1, 3.2, 4.6], "RPBE": [0.22, 1.21, -0.1, 2.2, 3.8], "bonds_at_the_saddle": "C–C 2.36 Å", "log10_prefactor": 12.8}, {"step": "CH* → C* + H*", "times": "2/3", "values": "as above"}, {"step": "CHCCHC* + C* → CCHCCHC*", "times": "2/3", "rev-vdW-DF2": [0.76, 1.24, -0.3, 2.0, 3.6], "r²SCAN+rVV10": [0.91, 1.33, -1.2, 1.2, 3.0], "optB88-vdW": [0.72, 1.28, -0.7, 1.7, 3.4], "RPBE": [0.72, 1.27, -0.7, 1.7, 3.4], "bonds_at_the_saddle": "C–C 1.89 Å", "log10_prefactor": 12.9}, {"step": "CCHCCHC* + C* → CCHC(C)CHC*", "times": "2/3", "rev-vdW-DF2": [0.12, 1.79, -5.9, -2.5, -0.2], "r²SCAN+rVV10": [0.23, 2.0, -8.1, -4.4, -1.8], "optB88-vdW": [0.04, 1.71, -5.0, -1.8, 0.4], "RPBE": [0.1, 1.76, -5.5, -2.2, 0.1], "bonds_at_the_saddle": "C–C 2.19 Å", "log10_prefactor": 13.2}, {"step": "2 H* → H2*, with no saddle by assumption", "times": "10/3", "values": "as above"}, {"step": "H2* → H2(g)", "times": "10/3", "values": "as above"}, {"step": "Ru* → Ru(s)", "values": "as above"}]}, "by_thermodynamics": {"about": "Each reactant's most favourable overall reaction by itself or with the film, whatever its rate, among the calculated solids and this network's gases, by rev-vdW-DF2's free energy at 300 °C.", "Ru(CH2CHCHCH2)(PhEt)": {"reaction": "Ru(CH2CHCHCH2)(PhEt)(g) → Ru(s) + 8 C(s) + 4 CH4(g)", "electronic energy, and free energy at 200, 300 and 400 °C with each gas at 1 bar, in eV": {"rev-vdW-DF2": [-5.2, -7.1, -7.46, -7.79], "r²SCAN+rVV10": [-5.33, -7.23, -7.58, -7.92], "optB88-vdW": [-5.32, -7.23, -7.58, -7.91], "RPBE": [-4.37, -6.28, -6.63, -6.97]}, "agreement": "The functionals agree on the sign at 300 °C, where they differ by up to 0.95 eV, or 13% of its mean size."}, "NH3": {"reaction": "NH3(g) → 3/2 H2(g) + 1/2 N2(g)", "electronic energy, and free energy at 200, 300 and 400 °C with each gas at 1 bar, in eV": {"rev-vdW-DF2": [0.84, -0.01, -0.12, -0.24], "r²SCAN+rVV10": [0.99, 0.14, 0.03, -0.09], "optB88-vdW": [0.77, -0.08, -0.19, -0.31], "RPBE": [0.8, -0.05, -0.16, -0.28]}, "agreement": "The functionals disagree on the sign at 300 °C, where they differ by up to 0.22 eV, or 176% of its mean size."}}, "decomposition_in_the_gas": {"method": "Single points in Gaussian bases in our DFT code, on PBE0-D3(BJ) structures, for the single steps that a search with the learned potential OrbMol-v2 found likeliest. Saddles have transition-state theory's rates, and bonds that break without one a ceiling, from rejoining at every collision. The rates are for 10 Pa of the vapour in 100 Pa of N2, and are forward ones alone, so less is lost where the products rejoin. Surfaces, chains and routes of several steps aren't counted, and can be far faster. Against 5 measured rates of silanes' and aluminium alkyls' eliminations at high pressure, the rates were off by a mean factor of 18.1 in ωB97M-V, 19.8 in PBE0-D3(BJ) and 86.0 in r²SCAN-D4. As free-energy barriers, in ωB97M-V, 8 differences between them of over 0.2 eV (0.68 on average) were 29% off, and 100% had the right sign. So ωB97M-V missed our pass mark (tenfold, with differences under 50% off and 85% right in sign). No transition metal's rate was checked, nor the slowing at low pressure. These rates aren't in the simulation.", "Ru(CH2CHCHCH2)(PhEt)": {"fastest_at_400_°C": "Ru(CH2CHCHCH2)(PhEt) → Ru(CH2CHCHCH2) + PhEt", "doubts": ["Some of these results are doubtful; see the notes after them."], "log10 of a ceiling on the calculated channels' forward rate per second at 200, 300 and 400 °C": {"ωB97M-V": [-13.3, -7.5, -3.5], "PBE0-D3(BJ)": [-13.3, -7.5, -3.5], "r²SCAN-D4": [-14.3, -8.4, -4.2], "ωB97M(2)": [-19.7, -12.8, -8.0], "CCSD(T)": [-17.3, -10.8, -6.2]}, "notes_on_the_results": {"doubts": ["ωB97M-V's energy of Ru(CH2CHCHCH2)(PhEt) → Ru(CH2CHCHCH2) + PhEt is 36 kJ/mol below CCSD(T)'s 345 (both electronic), so the main value is unsure.", "The energy of Ru(CH2CHCHCH2)(PhEt) → Ru(CH2CHCHCH2) + PhEt by ωB97M(2) lies 49 kJ/mol outside the other functionals' 309 to 318 (all electronic). Either side may be wrong."]}}, "NH3": {"fastest_at_400_°C": "NH3 → NH2 + H", "log10 of a ceiling on the calculated channels' forward rate per second at 200, 300 and 400 °C": {"ωB97M-V": [-38.2, -29.6, -23.6], "PBE0-D3(BJ)": [-36.8, -28.6, -22.7], "r²SCAN-D4": [-36.3, -28.1, -22.3], "ωB97M(2)": [-38.4, -29.8, -23.8], "CCSD(T)": [-37.9, -29.4, -23.5]}}}}, "simulated_growth": {"about": "Simulated every 25 °C. Growth is the metal's atoms a nm² in the last cycle, and counts from 0.15. It's unlimited, as in chemical vapour deposition, if it's over 30 or if a dose of the precursor by itself still deposits over a quarter as much after 200 to 1,900 s of it, on the shared steps, which lack any traps or routes that this cycle's add. That deposit may then still be changing, by tenfold or more. What one reactant deposits otherwise is named at about that share, and etching is a net loss of the metal. Such rates assume an endless supply of gas. Self-limited growth needn't be saturated, since the cycle may clear the residues that stop a reactant by itself. A window is where growth is self-limited, the metal's share of the deposit is within 9 at.% of the film's, the precursor doesn't go on depositing with its residues, and no foreign solid is named. One is named only if it's favoured at the end of every dose (in unlimited growth, of the precursor's), among the elements and the incomplete set of compounds, nearly all binary, that were calculated. The face also has to hold over one atom a nm² of each of its foreign elements, even if only in whole ligands, so a solid may be favoured within a window too. Of several, the one that gains most for each of its atoms is named, though another may be more stable. Where the cycles swing, and no solid passes that test in all of them, one that passes it in over half of them is named. All four functionals put every checked deposition from a halide, a carbonyl or RuO4 too far uphill, by about half of its enthalpy's mean size, so a lack of growth, or etching, may be false even where they agree.", "doubt": "As the precursor lands, a ligand already lets go of much of its hold on the metal, so its binding includes that, and its first barriers aren't those of the whole molecule. Whether a search finds such a form is partly chance, and can make similar precursors' binding differ by over 2 eV. The precursor's carbon has no sink in the model's main runs, so any that stays shuts the face, and limits the growth by assumption. A lack of deposition by the precursor alone, or a window's upper end, is therefore no sign that it's stable. In the other limit, if its carbon can also become graphite with no barrier, which may be too easy, the precursor alone first goes on depositing at 400 °C in rev-vdW-DF2. Only bare C atoms and chains become graphite, so any other fragments can jam the face, and delay that by over 100 K. At 375 to 400 °C in rev-vdW-DF2; 400 °C in optB88-vdW the cycles don't settle, but swing, and their mean is given. Such swings need the model's uniform layer, and may not be real.", "rev-vdW-DF2": {"outcomes": {"50 to 375 °C": "no growth of Ru, with solid C favoured", "400 to 425 °C": "self-limited growth, with solid C favoured", "450 to 650 °C": "self-limited growth"}, "°C": [100, 150, 200, 250, 300, 350, 400], "Ru in a cycle": [0, 0, 0, 0, 0, 0.028, 0.21], "Ru from the precursor alone, with no sink for its carbon": [0.007, 0, 0, 0, 0, 0, 0], "Ru from the precursor alone, if its residues can form solids, and its carbon graphite, with no barrier": [0.007, 0, 0.027, 0.017, 0, 0.023, 4.6], "where_the_layer_swings_from_cycle_to_cycle_so_that_the_last_ones'_mean_is_given": "375 to 400 °C", "C left in broken ligands by its first dose": [16, 16, 17, 17, 19, 19, 19], "at_375_°C_where_the_cycles_give_no_growth": {"left_on_each_nm2": {"N*": 5.4, "CCHC(C)CHC*": 3.0, "C*": 0.17}}}, "r²SCAN+rVV10": {"outcomes": {"50 to 375 °C": "no growth of Ru, with solid C favoured", "400 °C": "no growth of Ru", "425 °C": "no growth of Ru, with solid C favoured", "450 to 475 °C": "self-limited growth, with solid C favoured", "500 to 650 °C": "self-limited growth"}, "°C": [100, 150, 200, 250, 300, 350, 400], "Ru in a cycle": [0, 0, 0, 0, 0, 0, 0.051], "Ru from the precursor alone, with no sink for its carbon": [0, 0, 0, 0, 0, 0, 0], "Ru from the precursor alone, if its residues can form solids, and its carbon graphite, with no barrier": [0, 0, 0, 0, 0, 0.016], "C left in broken ligands by its first dose": [17, 17, 17, 17, 18, 19, 19], "at_400_°C_where_the_cycles_give_no_growth": {"left_on_each_nm2": {"N*": 6.5, "CCHC(C)CHC*": 3.0, "C*": 0.13}, "most_limiting_step": "CCHC(C)CHC* → CCHCCHC* + C*, in the dose and purge of NH3. Its barrier on the bare face is 1.77 eV. Made ten times faster both ways, it raises the growth a few cycles later from 0.051 to 0.17, the most of 34 tried that pile up no residue. Over the last 20 of 200 more cycles the mean growth is 0.17 with that haste, and 0.051 without."}}, "optB88-vdW": {"outcomes": {"50 to 400 °C": "no growth of Ru, with solid C favoured", "425 to 450 °C": "self-limited growth, with solid C favoured", "475 to 650 °C": "self-limited growth"}, "°C": [100, 150, 200, 250, 300, 350, 400], "Ru in a cycle": [0, 0, 0, 0, 0, 0, 0.029], "Ru from the precursor alone, with no sink for its carbon": [0.01, 0, 0.0076, 0, 0, 0, 0], "Ru from the precursor alone, if its residues can form solids, and its carbon graphite, with no barrier": [0.01, 0, 0.016, 0, 32], "where_the_layer_swings_from_cycle_to_cycle_so_that_the_last_ones'_mean_is_given": "400 to 450 °C", "C left in broken ligands by its first dose": [15, 16, 16, 16, 19, 20, 20], "at_400_°C_where_the_cycles_give_no_growth": {"left_on_each_nm2": {"N*": 4.3, "CCHC(C)CHC*": 2.4, "CCHC(C)CHCCHC*": 0.55, "C*": 0.051}}}, "RPBE": {"°C": [100, 150, 200, 250, 300, 350, 400], "Ru in a cycle": [0, 0, 0, 0.017], "Ru from the precursor alone, with no sink for its carbon": [0, 0, 0, 0, 0, 0], "Ru from the precursor alone, if its residues can form solids, and its carbon graphite, with no barrier": [0, 60], "still_changing_in_the_last_cycle": "150 °C", "earlier_cycles_that_did_grow_where_the_last_doesn't,_if_ten_or_more": {"150 °C": 51, "175 °C": 20}, "C left in broken ligands by its first dose": [8.9], "at_325_°C_where_the_cycles_give_no_growth": {"left_on_each_nm2": {"N*": 4.4, "C*": 4.3}, "most_limiting_step": "Ru(CH2CHCHCH2)(PhEt)* → Ru(PhEt)* + CH2CHCHCH2*, in the dose and purge of Ru(CH2CHCHCH2)(PhEt). Its barrier on the bare face is 0.12 eV. Made ten times faster both ways, it raises the growth a few cycles later from 0.073 to 0.3, the most of 19 tried that pile up no residue. Over the last 20 of 200 more cycles the mean growth is 0.3 with that haste, and 0.073 without."}}, "rev-vdW-DF2, if every adsorbate crowds every other": {"50 to 425 °C": "no growth of Ru, with solid C favoured", "450 to 550 °C": "self-limited growth, with solid C favoured", "575 to 650 °C": "self-limited growth"}}, "one_simulated_cycle": {"about": "The mean of the last 30 of the 100 cycles, which swing, of rev-vdW-DF2's simulation at 400 °C, on each nm². Only the largest amounts are given.", "doses": [{"dose": "Ru(CH2CHCHCH2)(PhEt)", "gases_given_off_less_taken_up": {"H2(g)": 0.87, "Ru(CH2CHCHCH2)(PhEt)(g)": -0.21, "N2(g)": 0.12, "cyclo[C(CHCH2)CHCHCHCHCH](g)": 0.099, "CH2CHCHCH2(g)": 0.0085}, "left_after_its_purge": {"N*": 4.3, "CCHC(C)CHC*": 2.8, "CCHC(C)CHCCHC*": 0.28, "C2*": 0.1}}, {"dose": "NH3", "gases_given_off_less_taken_up": {"H2(g)": 580, "NH3(g)": -380, "N2(g)": 190, "HCN(g)": 1.7}, "left_after_its_purge": {"N*": 4.6, "CCHC(C)CHC*": 2.7, "C*": 0.59}}]}, "simulated_window_up_to_400_°C": {"rev-vdW-DF2": "none", "r²SCAN+rVV10": "none", "optB88-vdW": "none", "RPBE": "350 to 400 °C", "agreement": "The functionals disagree on whether there is one.", "rev-vdW-DF2, if every adsorbate crowds every other": "none", "what the precursor's own deposition leaves of each window if its carbon can also become graphite with no barrier": {"RPBE": "none"}, "self-limited growth, without the window's other conditions": {"rev-vdW-DF2": "400 °C", "r²SCAN+rVV10": "none", "optB88-vdW": "none", "RPBE": "350 to 400 °C"}}}